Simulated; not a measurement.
{"formula": "Mg3ZnO4", "space_group": "P4/mmm", "property": "lattice thermal conductivity", "of": {"temperature_K": 600}, "method": {"name": "the phonons' Boltzmann equation with three-phonon, four-phonon and isotope scattering, and wave-like tunnelling between branches, on forces from r²SCAN", "program": "The DFT code, phono3py 4.13 and FourPhonon 1.3, with our own scripts for the force constants", "known_error": "In our test of r²SCAN near 300 K on 44 crystals that are bonded in three dimensions, it lay typically 13% above single crystals' measured values and 50% above polycrystals', and one in ten was off by a factor of 2."}, "notes": ["Mg and Zn are ordered here on sites with like surroundings, over which a real sample may mix them at random. The conductivity is the ordered model's. Scattering by disorder is left out, so the disordered alloy's may be several times lower, above all where it mixes unlike masses.", "The conductivity is a mean over directions, for the perfect lattice as it is at 0 K, whether or not that survives to this temperature.", "The force constants were fitted to the forces in 90 randomly displaced supercells, with Born charges found by perturbation theory with r²SCAN.", "The strongest bonds set the cubic forces' share, which says little of a loosely held atom.", "The carriers' medians are weighted by the heat that each mode carries, and that of the free path needn't be the product of the other two. These medians follow whichever modes still carry the heat, so more scattering can raise them.", "Branches are counted from the lowest at each wavevector.", "The phonons' mesh has 1,445 wavevectors, and a listed mode's share of the heat is that of all its equivalent wavevectors together. The modes nearest Γ also stand for the longer waves that the mesh misses, so their shares, and those of the lowest frequencies, depend on the mesh.", "Tunnelling between branches is in the conductivity, and is left out of the shares of the heat and of the medians. Tunnelling isn't calculated again for any figure in grains, with one isotope or without four-phonon scattering.", "The grains' walls are taken to scatter every phonon.", "Wavevectors q are in the reciprocal axes of the conventional cell.", "The remaining notes are on the crystal's structure and ground state.", "The gap in r²SCAN is typically 20 to 30% too narrow, by our tests."], "values": {"conductivity_W_per_m_K": 9.3, "conductivity_by_axis_W_per_m_K": {"a": 10, "b": 10, "c": 7.4}, "isotopically_pure_conductivity_W_per_m_K": 9.5, "conductivity_in_100_nm_grains_W_per_m_K": 6.1, "lattice_thermal_diffusivity_mm2_per_s": 2.3, "isochoric_heat_capacity_MJ_per_m3_K": 4.1, "heat_carriers": {"median_free_path_nm": 27, "median_speed_km_per_s": 4.9, "median_lifetime_ps": 4.3, "percent_of_heat_capacity_that_carries_half_the_heat": 0.39}, "frequency_below_which_heat_is_carried_cm-1": {"50%": 88, "90%": 383}, "percent_of_heat_by_frequency_cm-1": {"0 to 50": 22, "50 to 100": 31, "100 to 150": 10, "150 to 200": 4, "200 to 250": 6, "250 to 300": 9, "300 to 350": 6, "350 to 400": 4, "400 to 450": 4, "over 450": 5}, "percent_of_heat_by_branch": {"1": 15, "2": 35, "3": 12, "4": 5, "5": 5, "6": 3, "7 to 24": 25}, "modes_that_carry_the_most_heat": [{"branch": 2, "at": "q = (1/17, 0, 0)", "equivalent_wavevectors": 4, "frequency_cm-1": 36, "speed_km_per_s": 5.5, "lifetime_ps": 110, "percent_of_heat": 9.6}, {"branch": 1, "at": "q = (0, 0, 1/5)", "equivalent_wavevectors": 2, "frequency_cm-1": 44, "speed_km_per_s": 5.4, "lifetime_ps": 98, "percent_of_heat": 5.5}, {"branch": 2, "at": "q = (0, 0, 1/5)", "equivalent_wavevectors": 2, "frequency_cm-1": 44, "speed_km_per_s": 5.4, "lifetime_ps": 98, "percent_of_heat": 5.5}, {"branch": 2, "at": "q = (1/17, 1/17, 0)", "equivalent_wavevectors": 4, "frequency_cm-1": 50, "speed_km_per_s": 5.3, "lifetime_ps": 55, "percent_of_heat": 4.1}, {"branch": 2, "at": "q = (1/17, 1/17, 1/5)", "equivalent_wavevectors": 8, "frequency_cm-1": 66, "speed_km_per_s": 5.1, "lifetime_ps": 30, "percent_of_heat": 4.0}, {"branch": 3, "at": "q = (1/17, 0, 0)", "equivalent_wavevectors": 4, "frequency_cm-1": 57, "speed_km_per_s": 8.4, "lifetime_ps": 18, "percent_of_heat": 3.7}, {"branch": 1, "at": "q = (1/17, 1/17, 0)", "equivalent_wavevectors": 4, "frequency_cm-1": 50, "speed_km_per_s": 5.1, "lifetime_ps": 51, "percent_of_heat": 3.5}, {"branch": 3, "at": "q = (1/17, 0, 1/5)", "equivalent_wavevectors": 8, "frequency_cm-1": 89, "speed_km_per_s": 8.0, "lifetime_ps": 7.7, "percent_of_heat": 2.9}], "heat_capacity_weighted_anharmonic_linewidth_percent_of_frequency": 3.7, "cubic_forces_at_classical_thermal_displacements_percent_of_harmonic": 19, "four_phonon_percent_of_heat_carrying_phonons_scattering": 15, "tunnelling_percent_of_conductivity": 8}, "structure": {"cell": {"a": 2.987, "c": 8.439}, "sites": [["Mg", "1a", 0, 0, 0], ["Mg", "2h", 0.5, 0.5, 0.2505], ["Zn", "1b", 0, 0, 0.5], ["O", "1c", 0.5, 0.5, 0], ["O", "1d", 0.5, 0.5, 0.5], ["O", "2g", 0, 0, 0.2476]], "relaxed_in": "r²SCAN", "starting_structure": "a calculated one from the Alexandria database"}, "ground_state": {"method": "r²SCAN", "program": "dft", "energy_above_hull_meV_per_atom": 24, "magnetic_order": "none"}, "notes_on_the_results": {"notes": ["The conductivity would be 19% higher without four-phonon scattering, and unchanged in the relaxation-time approximation.", "Our own correction for the longest sound waves, which phono3py's mesh samples poorly, gives 15% of the conductivity.", "A separate calculation of its harmonic spectrum, by frozen waves, found no imaginary mode at its own wavevectors."]}, "run_times": {"this_property": ["Drawing of randomly displaced supercells: 1 s on 4 vCPUs (AMD EPYC).", "r²SCAN single point, 94 runs: from 6 s (24 atoms, 12 k-points) to 18 s (40 atoms, 18 k-points) on 4 vCPUs (AMD EPYC), summing to 16 min.", "r²SCAN DFPT permittivity and Born charges with their ground state (8 atoms, 128 k-points, 128-point k-mesh for the density and further k-points of its own for the field's response): 11 s on 4 vCPUs (AMD EPYC).", "phono3py and FourPhonon, phonon Boltzmann transport with three-phonon scattering and randomly sampled four-phonon processes, after a fit of force constants to given forces (8 atoms, 1,445 three-phonon q-points): 3.0 min on 16 vCPUs (AMD EPYC).", "Together these used 1.9 vCPU-hours."]}}